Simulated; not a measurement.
{"formula": "Mg4NiCu", "space_group": "P6_222", "property": "optical response and colour of a metal", "method": {"name": "r²SCAN", "program": "dft", "known_error": "In our tests on 21 metals, its reflectance near 633 nm missed the measured one by 4 percentage points in the median, but by 19 to 28 in copper, TiN and AuAl₂, and in an earlier test by 38 in VN."}, "notes": ["The spectrum is that of independent particles, without local fields or spin–orbit coupling. The free electrons' damping isn't calculated, but taken as 0.1 eV. The transitions between bands are smeared by 0.1 eV, and their lifetimes, which would smooth peaks and dips, are left out.", "A reflectance is a flat surface's at normal incidence, and the colour is that of its mirror reflection in daylight. They and ε are means over polarisations. The film is free-standing and has that mean ε, and the sunlight is AM1.5G. The sphere is far smaller than the wavelength, and a value for a range is a mean over photon energy.", "The lowest plasmon is taken as the first energy at which ε₁ rises through zero with an ε₂ under 2, or under 5 if that zero is sharp. The strongest peak of energy loss can lie far higher. Over 8 eV ε₁ often grazes zero, so the plasmon can be many eV wide, and another zero could have counted. Its energy hasn't been tested against measurement."], "structure": {"cell": {"a": 5.169, "c": 13.377}, "sites": [["Mg", "6f", 0.5, 0, 0.114], ["Mg", "6i", 0.1616, 0.3232, 0], ["Ni", "3b", 0, 0, 0.5], ["Cu", "3d", 0.5, 0, 0.5]], "relaxed_in": "r²SCAN", "starting_structure": "a calculated one from the Materials Project"}, "values": {"unscreened_plasma_energy_of_free_electrons_eV": 4.29, "least_unscreened_plasma_energy_over_polarisations_eV": 4.04, "polarisation_of_plasmon_and_onset": "along c", "lowest_plasmon_eV": 11.15, "interband_onset_eV": null, "reflectance_percent": {"450 nm": 73, "550 nm": 72, "633 nm": 74, "650 nm": 74}, "permittivity_at_633_nm": {"ε1": -19, "ε2": 21}, "interband_ε2": {"0.5 eV": 141, "0.75 eV": 66, "1 eV": 40, "1.25 eV": 37, "1.5 eV": 29, "2 eV": 19, "3 eV": 8.0, "5 eV": 2.6}, "plasmonic_quality_−ε1/ε2_at_633_nm": 0.9, "colour_CIELAB": {"L*": 88, "a*": 0, "b*": 0, "C*": 0}, "sunlight_absorbed_by_an_opaque_piece_percent": 25, "daylight_through_a_10_nm_film_percent": 21, "width_of_hyperbolic_range_eV": 0.0, "absorption_of_a_small_sphere_in_water_um2_per_um3": {"400 to 700 nm": 13, "700 to 1350 nm": 3.4}, "mean_interband_ε2_from_800_to_2500_nm": 54}, "ground_state": {"method": "r²SCAN", "program": "dft", "energy_above_hull_meV_per_atom": 0, "magnetic_order": "none"}, "notes_on_the_results": {"notes": ["The free electrons' plasma energy is 4.29 eV (4.0 across c and 4.7 along c). The plasmon is given for light polarised along c, where the crystal conducts best. With the transitions between bands, the lowest plasmon lies at 11.15 eV, where that polarisation's ε₁ rises through zero and ε₂, with the free electrons' part, is 0.66.", "For light polarised along c, the ε₂ of the transitions between bands is already over 1 at 0.3 eV, the lowest energy that is looked at, so no onset is given. A clear window, in which it stays under 1 just above the plasmon, is looked for only where the plasmon lies under 5 eV.", "The absorption of a small sphere of it in water has no strong, clear peak between 0.5 and 5 eV, but rises to 193 μm² per μm³ by 5 eV. The sphere's plasmon needs ε₁ near −3.5 and a small ε₂."]}, "run_times": {"this_property": ["r²SCAN single point with independent-particle optics (18 atoms, 324 k-points, 224 bands, k·p interpolation between the k-points): 2.8 min on 4 vCPUs (AMD EPYC)."]}}